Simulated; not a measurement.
{"formula": "AgNi3O2F6", "space_group": "P-3m1", "property": "relaxed structure and formation energy", "method": {"name": "r²SCAN+U (U = 2.4 eV on Ni)", "program": "dft", "known_error": "On oxides and halides with a U in our tests, it missed measured formation enthalpies by 0.03 eV per atom and volumes by 1% on average. Its competing phases and elements may have used any of our builds. Put on one zero, their energies agreed within 0.13 meV per atom in nine of ten, but about one magnetic run in fifty ended in another state."}, "notes": ["A learned potential took the relaxation's first steps, and DFT finished it. No distortion of lower symmetry was looked for, except any that an order of spins or orbitals brings, so the crystal may be unstable against one.", "The hull is built from a list of measured and predicted phases of these elements, in the same method. Most of those were relaxed by a learned potential and then loosely by DFT, which in a few left the potential's cell as it was.", "The energies of the metals with a U, and of O₂, F₂ and Cl₂, each have a shift that is fitted to measured formation enthalpies.", "In our tests on fluorides of Cr and Co, the method favoured the metal's higher valence by about 0.2 eV per metal atom, which bears on the energy above the hull.", "The states at the Fermi level are averaged over about 0.1 eV.", "The formation energy is relative to fcc Ag, Ni's fitted energy, O₂'s fitted energy and F₂'s fitted energy.", "Our list of phases has no other structure of this formula, so none was compared.", "r²SCAN+U can choose the wrong magnetic order, or give one to a crystal that really has none."], "caution": "Some of these results are doubtful; see the notes after them.", "values": {"formation_energy_eV_per_atom": -1.552, "energy_above_hull_meV_per_atom": 218, "band_gap_eV": 0.0, "states_at_fermi_level_per_eV_per_atom": 0.22, "unenhanced_sommerfeld_coefficient_mJ_per_K2_per_mol_of_atoms": 0.53, "density_g_per_cm3": 4.77, "volume_Å3_per_atom": 12.47, "magnetic_order": "ferrimagnetic", "kind_of_order_is_decided_in_this_method": true, "net_moment_μB_per_formula_unit": 3.0, "dimensions_of_bonding": 3, "is_polar": false, "nearest_neighbours_Å": {"Ni–O": 1.87, "Ni–F": 1.97, "Ag–F": 2.28}, "neighbours": {"Ag": "6 F at 2.28 Å [AgF₆ octahedron, angles 82 to 98°]", "Ni": "2 O at 1.87 Å and 4 F at 1.97 Å [NiO₂F₄ octahedron, angles 82 to 98°]", "O": "3 Ni at 1.87 Å", "F": "2 Ni at 1.97 Å (94° apart) and 1 Ag at 2.28 Å"}, "shortest_distances_of_other_pairs_Å": {"Ni–Ni": 2.89, "Ag–Ni": 3.88}, "lowest_mixture_of_other_formulas": [{"formula": "NiF2", "space_group": "P4_2/mnm", "share_of_atoms": 0.75, "formation_energy_eV_per_atom": -2.309, "structure_is_from": "the Materials Project"}, {"formula": "AgO", "space_group": "P2_1/c", "share_of_atoms": 0.167, "formation_energy_eV_per_atom": -0.23, "structure_is_from": "the Materials Project"}, {"formula": "O2", "share_of_atoms": 0.083}], "energy_above_that_mixture_meV_per_atom": 218}, "structure": {"cell": {"a": 5.772, "c": 5.188}, "sites": [["Ag", "1a", 0, 0, 0], ["Ni", "3f", 0.5, 0, 0.5], ["O", "2d", "1/3", "2/3", 0.3349], ["F", "6i", 0.1727, 0.8273, 0.7122]], "relaxed_in": "r²SCAN+U (U = 2.4 eV on Ni)", "before_relaxation": {"source": "a calculated one, made by putting other elements into a structure from the Materials Project or the Crystallography Open Database and relaxing it with the learned potential PET-OMat", "space_group": "P-3m1", "cell": {"a": 5.923, "c": 5.067}, "sites": [["Ag", "1a", 0, 0, 0], ["Ni", "3f", 0.5, 0, 0.5], ["O", "2d", "1/3", "2/3", 0.332], ["F", "6i", 0.1723, 0.8277, 0.7212]]}}, "notes_on_the_results": {"notes": ["In a separate calculation of its elastic constants at 0 K, a strain lowered the structure's energy, so it came out mechanically unstable. These values are for it undistorted.", "Through its 6 F, Ag shares corners with 12 Ni. Through its 2 O and 4 F, Ni shares edges with 4 Ni, and corners with 4 Ag.", "Occupations of the d shells' natural orbitals, out of 1 for each spin, with U = 2.4 eV on Ni: Ni, majority 1.00, 0.99 × 2, 0.98, 0.74 and minority 1.00 × 3, 0.26, 0.14.", "The electrons with a U may settle in several states, and this is the lowest that a search found in this cell.", "It has no gap, as the valence and conduction bands overlap, by at least 0.22 eV.", "The crystal comes out as a metal with its U, which suits insulators: a U favours moments, and an order of charges or orbitals that would open a gap can be missed."]}, "run_times": {"relaxation_and_ground_state": ["r²SCAN+U single point (12 atoms, 80 k-points, spin-polarised): 24 s on 4 vCPUs (Intel Xeon 6975P-C).", "r²SCAN+U search for the lowest filling of the orbitals, 3 runs (12 atoms, 18 k-points, spin-polarised, light settings): 12 to 16 s each on 4 vCPUs, summing to 41 s.", "r²SCAN+U single point, 8 runs (12 atoms): from 5 s (48 k-points, spin-polarised, light settings) to 41 s (750 k-points, spin-polarised) on 4 vCPUs, summing to 2.0 min.", "r²SCAN+U single point, 10 runs (spin-polarised): from 8 s (12 atoms, 180 k-points, light settings) to 38 s (24 atoms, 144 k-points, light settings) on 16 vCPUs (AMD EPYC), summing to 3.8 min.", "r²SCAN+U relaxation (12 atoms, 384 k-points, spin-polarised, 7 steps): 5 s on one H100 GPU.", "r²SCAN+U relaxation, 2 runs (12 atoms, 336 k-points, spin-polarised): 46 s (10 steps) and 46 s (9 steps) on 16 vCPUs (AMD EPYC).", "r²SCAN+U single point, 2 runs (12 atoms, 72 k-points, spin-polarised): 13 to 15 s each on 4 vCPUs (AMD EPYC).", "r²SCAN+U relaxation, 3 runs (12 atoms, spin-polarised): from 25 s to 30 s (both of those: 256 k-points, 6 steps) on 16 vCPUs (AMD EPYC), summing to 83 s.", "r²SCAN+U single point with band energies (12 atoms, 750 k-points, bands at 162 k-points, spin-polarised): 16 s on 16 vCPUs (AMD EPYC).", "r²SCAN+U single point with band energies, 2 runs (12 atoms, 750 k-points, spin-polarised): 3 s (bands at 19 k-points) and 4 s (bands at 618 k-points) on one H100 GPU.", "r²SCAN+U single point with band energies, 2 runs (12 atoms, 750 k-points, spin-polarised): 19 s (bands at 11 k-points) and 54 s (bands at 14 k-points) on 4 vCPUs.", "Together these used 2.2 vCPU-hours and 13 s of an H100."]}}